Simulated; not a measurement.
{"formula": "V6Zn", "space_group": "R-3", "property": "orbital make-up of the electronic states", "method": {"name": "r²SCAN, with Löwdin's projections of the states", "program": "our DFT code", "known_error": "In our tests on 61 crystals, our DFT code and VASP agreed within 0.05 eV on a centre and 1 point on a share nine times in ten, but another choice of orbitals often changes a share by 10 to 60% of itself, and typically moves a centre by 0.1 eV, or by 0.3 for an early metal's d and 0.7 for a metal's p."}, "notes": ["Our DFT code projects the states on free atoms' orbitals, made orthogonal by Löwdin's method, and our own script averages over energy, so counts and shares are approximate.", "A shell's centre is the mean energy of the middle 80% of its filled states, over all its element's atoms, and its marks are the means around their 10% and 90% points. Its count includes its share of the bonds, so a formally empty shell has one too.", "In our tests against measurement (in arXiv:1505.05245 and arXiv:2007.11150), r²SCAN put the d states of Zn and Cd 1.6 to 3.2 eV too high.", "Energies are from the Fermi level, and states are counted down to −17 eV. A shell may have gaps between its marks, so its centre is a mean and needn't be a level. Weight in a distant band can pull a mark far out, and the centre too.", "Densities of states are of both spins, and are converged to about 5%, except beside narrow peaks and in dips. Those at the Fermi level are averaged over about 0.1 eV, so beside a steep edge they take in its tail.", "The rest of the states lies in shells that aren't named, such as most elements' outer s, or in no orbital, as between the atoms. Most metals' empty p shells aren't projected on, so their neighbours' counts and shares take in part of that weight."], "caution": "The crystal's structure or ground state is in some doubt; see the notes after the results.", "values": {"filled_shells": {"V 3d": {"electrons_per_atom": 4.0, "centre_eV": -1.51, "lower_mark_eV": -3.0, "upper_mark_eV": -0.4}, "Zn 3d": {"electrons_per_atom": 9.9, "centre_eV": -7.35, "lower_mark_eV": -7.7, "upper_mark_eV": -7.0}}, "states_at_the_fermi_level_per_eV_per_atom": 1.0, "mean_states_per_eV_per_atom_in_ranges_from_the_fermi_level": {"−1.5 to 0 eV": 1.41, "−0.3 to 0 eV": 1.04, "0 to 0.3 eV": 0.99, "0 to 1.5 eV": 0.83}, "shares_at_the_fermi_level_percent": {"V 3d": 88, "the rest": 12}, "states_at_the_fermi_level_per_eV_per_atom_of_its_element": {"V 3d": 1.03, "Zn 3d": 0.025}}, "structure": {"cell": {"a": 11.458, "c": 2.492}, "sites": [["V", "18f", 0.0493, 0.2431, 0.6479], ["Zn", "3a", 0, 0, 0]], "relaxed_in": "r²SCAN", "starting_structure": "a guess, made by putting other elements into another crystal's structure, and relaxing or resizing it with learned potentials"}, "ground_state": {"method": "r²SCAN", "program": "our DFT code", "energy_above_hull_meV_per_atom": 6, "magnetic_order": "antiferromagnetic"}, "notes_on_the_results": {"notes": ["Within 1.5 eV of the Fermi level the density of states, per eV and atom and averaged over about 0.1 eV, is highest (1.91) at the lower end of that range. Within 1.5 eV of the Fermi level it is lowest (0.64) at +1.00 eV.", "The remaining notes are on the crystal's structure and ground state.", "DFT often gives a metal weak moments that the real one lacks, so this one's may not be real."]}, "run_times": {"this_property": ["Our DFT code, r²SCAN single point with density of states (14 atoms, 8×8×8 k-mesh, 15×15×15 k-mesh for the density of states, spin-polarised): 86 s on 16 vCPUs (AMD EPYC)."]}}